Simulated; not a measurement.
{"formula": "Hf5NbSi4", "space_group": "P4/m", "property": "Bader charges", "method": {"name": "r²SCAN, with Bader's analysis of the density", "program": "our DFT code", "known_error": "In our tests on over 100 crystals, our DFT code's and VASP's mean charges of an element differed by 0.01 e in the median, and by about 0.3 e at most, in perchlorates, where our DFT code's match a calculation with all the electrons."}, "notes": ["Sites are numbered by element in the order of the structure's list, and are given only where an element's atoms differ by 0.05 e or more.", "A Bader charge is not an oxidation state: in a salt it's usually smaller, and in an alloy it also counts how the atoms share the space.", "Our own script averages the atoms' charges, and gives any maximum of the density on a bond between two like atoms of a non-metal or metalloid to those atoms.", "Electrons between the atoms, as in an electride, count as an atom's unless the density has a maximum there.", "The values leave out spin–orbit coupling."], "structure": {"cell": {"a": 6.909, "c": 3.682}, "sites": [["Hf", "1a", 0, 0, 0], ["Hf", "4k", 0.179, 0.3298, 0.5], ["Nb", "1c", 0.5, 0.5, 0], ["Si", "4j", 0.1244, 0.6236, 0]], "relaxed_in": "r²SCAN", "starting_structure": "a calculated one, made by putting other elements into a structure from the Materials Project or the Crystallography Open Database and relaxing it with the learned potential PET-OMat"}, "values": {"mean_charges_e": {"Hf": 1.23, "Nb": 0.34, "Si": -1.62}, "charges_of_unlike_sites_e": {"Hf1": 0.97, "Hf2": 1.29}, "mean_basin_volumes_Å3": {"Hf": 15.3, "Nb": 18.4, "Si": 20.2}}, "ground_state": {"method": "r²SCAN", "program": "our DFT code", "energy_above_hull_meV_per_atom": 3, "magnetic_order": "none"}, "run_times": {"this_property": ["Our DFT code, r²SCAN single point with Bader charges (10 atoms, 500 k-points): 44 s on 4 vCPUs (AMD EPYC)."]}}